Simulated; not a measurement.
{"formula": "Ca2RhPt3Sn4", "space_group": "P-4m2", "property": "orbital make-up of the electronic states", "method": {"name": "r²SCAN, with Löwdin's projections of the states", "program": "our DFT code", "known_error": "In our tests on 61 crystals, our DFT code and VASP agreed within 0.05 eV on a centre and 1 point on a share nine times in ten, but another choice of orbitals often changes a share by 10 to 60% of itself, and typically moves a centre by 0.1 eV, or by 0.3 for an early metal's d and 0.7 for a metal's p."}, "notes": ["Our DFT code projects the states on free atoms' orbitals, made orthogonal by Löwdin's method, and our own script averages over energy, so counts and shares are approximate.", "A shell's centre is the mean energy of the middle 80% of its filled states, over all its element's atoms, and its marks are the means around their 10% and 90% points. Its count includes its share of the bonds, so a formally empty shell has one too.", "Energies are from the Fermi level, and states are counted down to −12 eV, or −17 for Sn 5s and Sn 5p. A shell may have gaps between its marks, so its centre is a mean and needn't be a level. Weight in a distant band can pull a mark far out, and the centre too.", "Densities of states are of both spins, and are converged to about 5%, except beside narrow peaks and in dips. Those at the Fermi level are averaged over about 0.1 eV, so beside a steep edge they take in its tail.", "The rest of the states lies in shells that aren't named, such as most elements' outer s, or in no orbital, as between the atoms. Most metals' empty p shells aren't projected on, so their neighbours' counts and shares take in part of that weight.", "The empty d shell of Ca is projected on for the shares, and not for the counts.", "The d shell of Ca is wide enough to take in part of the neighbours' states, so its weight at the Fermi level can be too high.", "These states are calculated without spin–orbit coupling, which would split Pt 5d and Sn 5p."], "structure": {"cell": {"a": 4.416, "c": 11.196}, "sites": [["Ca", "2g", 0, 0.5, 0.2462], ["Rh", "1a", 0, 0, 0], ["Pt", "1b", 0.5, 0.5, 0], ["Pt", "2g", 0, 0.5, 0.637], ["Sn", "1c", 0.5, 0.5, 0.5], ["Sn", "1d", 0, 0, 0.5], ["Sn", "2g", 0, 0.5, 0.8701]], "relaxed_in": "r²SCAN", "starting_structure": "a calculated one from the Alexandria database"}, "values": {"filled_shells": {"Rh 4d": {"electrons_per_atom": 8.5, "centre_eV": -2.46, "lower_mark_eV": -4.3, "upper_mark_eV": -1.3}, "Pt 5d": {"electrons_per_atom": 9.1, "centre_eV": -3.72, "lower_mark_eV": -5.2, "upper_mark_eV": -2.1}, "Sn 5s": {"electrons_per_atom": 1.5, "centre_eV": -8.0, "lower_mark_eV": -10.2, "upper_mark_eV": -2.4}, "Sn 5p": {"electrons_per_atom": 2.9, "centre_eV": -3.53, "lower_mark_eV": -6.6, "upper_mark_eV": -0.6}}, "states_at_the_fermi_level_per_eV_per_atom": 0.45, "mean_states_per_eV_per_atom_in_ranges_from_the_fermi_level": {"−1.5 to 0 eV": 0.43, "−0.3 to 0 eV": 0.38, "0 to 0.3 eV": 0.5, "0 to 1.5 eV": 0.43}, "shares_at_the_fermi_level_percent": {"Sn 5p": 35, "Rh 4d": 21, "Pt 5d": 18, "Ca 3d": 14, "Sn 5s": 3, "the rest": 9}, "states_at_the_fermi_level_per_eV_per_atom_of_its_element": {"Ca 3d": 0.32, "Rh 4d": 0.94, "Pt 5d": 0.27, "Sn 5s": 0.033, "Sn 5p": 0.4}}, "ground_state": {"method": "r²SCAN", "program": "our DFT code", "energy_above_hull_meV_per_atom": 55, "magnetic_order": "none"}, "repeats": [{"of": "the analysis of the shells", "report": ["Our own script projected VASP's r²SCAN states of our DFT code's structure on free atoms' orbitals, made orthogonal by Löwdin's method, so counts and shares are approximate.", "Filled states per atom, of the shells that this analysis covers, with their centre, and in brackets their mean energies around the 10% and the 90% mark: Rh 4d, 8.5 electrons at −2.46 eV (−4.32 to −1.29); Pt 5d, 9.1 electrons at −3.72 eV (−5.22 to −2.08); Sn 5s, 1.4 electrons at −7.96 eV (−10.23 to −2.29); Sn 5p, 2.9 electrons at −3.53 eV (−6.66 to −0.62).", "Energies are from the Fermi level, and states are counted down to −12 eV, or −17 for Sn 5s and Sn 5p. A shell may have gaps between its marks, and a little weight in a distant band can pull either one far out."]}, {"of": "the analysis of the Fermi level", "report": ["Our own script projected VASP's r²SCAN states of our DFT code's structure on free atoms' orbitals, made orthogonal by Löwdin's method, so counts and shares are approximate.", "States at the Fermi level, per eV and per atom of each element: Ca 3d 0.307, Rh 4d 0.912, Pt 5d 0.260, Sn 5s 0.033 and Sn 5p 0.385. So the states there are 14% Ca 3d, 21% Rh 4d, 18% Pt 5d, 3% Sn 5s, 35% Sn 5p and 9% in other orbitals. The d shell of Ca is wide enough to take in part of its neighbours' states, so its share can be too high.", "All the states, of both spins, per eV and atom: 0.439 at the Fermi level. Below it they average 0.380 over 0.3 eV and 0.429 over 1.5 eV, and above it 0.503 and 0.425.", "Within 1.5 eV of the Fermi level, and averaged over about 0.1 eV, that density is highest (0.51) at +0.10 eV. It is lowest (0.28) at the upper end of that range."]}], "notes_on_the_results": {"notes": ["Within 1.5 eV of the Fermi level the density of states, per eV and atom and averaged over about 0.1 eV, is highest (0.51) at +0.10 eV. Within 1.5 eV of the Fermi level it is lowest (0.28) at the upper end of that range."]}, "run_times": {"this_property": ["Our DFT code, r²SCAN single point with density of states, 2 runs (10 atoms, 256 k-points, 1,350-point k-mesh for the density of states): 32 to 36 s each on 16 vCPUs (AMD EPYC).", "Of these, the runs added for the analysis of the shells (methods run: r²SCAN) used 9.6 vCPU-minutes.", "Of these, the runs added for the analysis of the Fermi level (methods run: r²SCAN) used 8.5 vCPU-minutes.", "A calculation may also rest on runs that weren't added for it."]}}